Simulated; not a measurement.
{"material": "Pca2₁ HfO₂(110) on Pm-3m FeCo(110)", "what": "A dielectric film's permittivity, and the inverse capacitance of its ideal interface, calculated in r²SCAN+rVV10", "check_against_measurements": "The interface capacitance from this method failed its check against measurements, so it is only an ideal, abrupt interface's and shouldn't be taken for a real device's. On six measured capacitors it did worse than guessing, being about 60 m²/F too low for two of amorphous Al₂O₃, for which sapphire stood in, and from 7 too low to 9 too high for the others. The permittivities were far better than guessing, but also missed the bars that were set beforehand: the static one through a few crystals with soft modes, and the electronic one narrowly.", "cell": {"method": "Both lattices are from r²SCAN+rVV10 in VASP, and the electrode is strained to fit the film. This is the pair's smallest fit, whose faces needn't be those that would grow. The learned potential PET-MAD, with D3's dispersion, relaxed 32 placings and chose the endings and how the two lie. The potential has no spin, so it held the electrode rigid, with stand-ins for any Fe or Co. r²SCAN+rVV10 in our DFT code then relaxed the stack to 0.01 eV/Å, within any symmetry that it nearly had, and with the electrode's last 3 Å held where that potential left it. In DFT the electrode started as a ferromagnet. It wasn't searched for unstable modes, and nothing tests whether the two would react.", "film": {"bulk_lattice_lengths_A": [5.223, 5.015, 5.037], "atoms": 72, "thickness_between_outer_atoms_A": 20.3, "plane_at_the_interface_before_relaxing": "2 Hf and 3 O"}, "electrode": {"bulk_lattice_lengths_A": [2.828, 2.828, 2.828], "atoms": 30, "thickness_between_outer_atoms_A": 8.0, "plane_at_the_interface_before_relaxing": "3 Fe and 3 Co", "strain_in_the_plane": "+4.5% and +2.8%"}, "shortest_distance_across": "1.88 Å, from the electrode's Fe to the film's O"}, "definitions": "The permittivity is along the film's normal. For a film of thickness t, 1/C per area is t/(ε ε₀) plus this one interface's inverse capacitance, and a capacitor's other interface adds its own. t counts from where the film would begin if all its atoms had the density of its middle, and each Å by which that plane is moved into the film adds 11.29/ε m²/F. A negative value only means that the film acts thinner than t. The added oxide thickness is the same quantity in Å of SiO₂. The electrode's imperfect screening is included. A small part of that, the Fermi level's rise within its bands, was worked out from its levels outside the program. Here t counts from 1.12 Å above the electrode's highest atom. Our DFT code's own output counts t from the input's dielectric_boundary, midway between the two sides, and lacks that small part, so it prints another value.", "with_relaxed_ions": {"method": "r²SCAN+rVV10, on 5×4 k-points with 0.15 eV of Gaussian smearing. A charged sheet over the film draws in 3×10¹² electrons per cm², and the values come from a straight line through the potential's change in the film. The ions relax in its field, at 0 K, with the film free along its normal and in shear but clamped in its plane. Constant forces cancel those that the first relaxation left.", "program": "Our DFT code (PAW, 500 eV)", "known_error": "The permittivity was a median of 4% from measurements at room temperature, on 39 crystals, but four of the five measured above 30 came out 18 to 110% too high. The inverse capacitance failed its check, and in trials on about 40 stacks a thicker film, a tighter relaxation or an electrode's finer k-mesh moved it by up to 0.8 m²/F, but for one that then fell into another structure.", "moment_of_the_cell_bohr_magnetons": 71.5, "errors_from_the_lines_bend_and_any_leak_alone": {"permittivity": 0.09, "inverse_capacitance_m2_per_F": 0.03}, "static_permittivity": 20.8, "inverse_interface_capacitance_m2_per_F": 0.4, "added_oxide_thickness_A": 0.1}, "with_frozen_ions": {"method": "r²SCAN+rVV10, on 5×4 k-points with 0.15 eV of Gaussian smearing. A charged sheet over the film draws in 3×10¹² electrons per cm², and the values come from a straight line through the potential's change in the film. The ions are frozen.", "program": "Our DFT code (PAW, 500 eV)", "known_error": "The permittivity was 5% too high on average, against 36 measured crystals. This inverse capacitance wasn't compared with measurements. A k-mesh twice as fine moved it by up to 0.3 m²/F on ten electrodes. VASP repeated it within 0.5 on five of the six stacks that had a value in both codes.", "moment_of_the_cell_bohr_magnetons": 71.5, "errors_from_the_lines_bend_and_any_leak_alone": {"permittivity": 0.008, "inverse_capacitance_m2_per_F": 0.05}, "electronic_permittivity": 4.78, "inverse_interface_capacitance_m2_per_F": -0.4, "added_oxide_thickness_A": -0.1}, "bulk_crystal": {"method": "The dielectric response of the film's bulk crystal in r²SCAN+rVV10, along the film's normal, at 0 K and in a fixed cell", "program": "our DFT code", "known_error": "Against measurements, the electronic value was 5% too high on average (41 crystals). The static one was a median of 5% off (43), but up to 60% too high where a mode is soft, and over three times too high in rutile.", "pressure_at_this_lattice_GPa": 0.8, "static_permittivity": 20.6, "electronic_permittivity": 4.78}, "structure": {"about": "As relaxed above. The first 72 atoms are the film's.", "cell_in_the_plane_A": [[5.037, 0.0], [0.0, 7.24]], "symbols": "O O O Hf Hf O O Hf Hf O O O O O O Hf Hf O O Hf Hf O O O O O O Hf Hf O O Hf Hf O O O O O O Hf Hf O O Hf Hf O O O O O O Hf Hf O O Hf Hf O O O O O O Hf Hf O O Hf Hf O O O Fe Co Fe Co Fe Co Fe Co Fe Co Fe Co Fe Co Fe Co Fe Co Fe Co Fe Co Fe Co Fe Co Fe Co Fe Co", "positions_A": "1.24 6.83 36.13; 3.43 3.97 36.10; 3.84 6.74 35.95; 0.04 1.17 35.69; 5.00 5.08 35.66; 0.87 3.08 35.58; 3.28 1.58 34.81; 2.55 6.86 34.38; 2.57 3.42 34.36; 1.30 5.18 34.03; 0.76 0.77 33.93; 3.84 5.13 33.92; 1.29 3.04 32.56; 3.24 0.21 32.51; 3.81 2.95 32.44; 0.05 4.74 32.25; 5.05 1.29 32.09; 0.72 6.57 31.65; 3.24 5.07 31.21; 2.55 3.13 30.73; 2.55 6.87 30.60; 1.29 1.46 30.41; 0.72 4.17 30.35; 3.80 1.34 30.32; 1.29 6.52 28.92; 3.23 3.68 28.89; 3.81 6.41 28.81; 0.03 0.99 28.64; 0.02 4.73 28.52; 0.70 2.79 28.01; 3.23 1.29 27.59; 2.55 6.59 27.09; 2.55 3.09 26.96; 1.28 4.92 26.80; 0.71 0.40 26.73; 3.80 4.80 26.70; 1.29 2.75 25.29; 3.23 -0.09 25.26; 3.80 2.63 25.18; 0.03 4.46 25.03; 0.03 0.96 24.90; 0.71 6.26 24.39; 3.23 4.76 23.98; 2.54 2.82 23.46; 2.55 6.56 23.34; 1.29 1.15 23.18; 0.71 3.87 23.11; 3.81 1.03 23.07; 1.29 6.22 21.67; 3.23 3.39 21.64; 3.80 6.10 21.57; 0.03 0.68 21.40; 0.03 4.43 21.28; 0.70 2.48 20.77; 3.22 0.98 20.36; 2.54 6.28 19.86; 2.55 2.79 19.73; 1.28 4.62 19.55; 0.71 0.09 19.47; 3.80 4.50 19.45; 1.29 2.45 18.06; 3.25 6.84 18.02; 3.80 2.32 17.99; 5.04 4.14 17.76; 0.02 0.68 17.63; 0.68 5.93 17.10; 3.22 4.45 16.71; 2.52 2.51 16.27; 2.49 6.30 16.18; 1.31 0.84 16.01; 0.66 3.44 15.89; 3.77 0.77 15.86; 2.20 5.77 6.00; 4.71 5.77 6.00; 3.88 4.56 7.92; 3.04 6.98 7.92; 2.20 5.77 9.89; 4.72 5.78 9.87; 3.91 4.55 11.80; 3.06 7.03 11.80; 2.22 5.75 13.53; 4.71 5.76 13.68; 3.88 0.94 6.00; 1.36 0.94 6.00; 0.52 6.98 7.92; 4.71 2.15 7.92; 3.89 0.97 9.89; 1.36 0.94 9.88; 0.51 7.00 11.86; 4.72 2.15 11.89; 3.86 0.93 13.93; 1.36 0.84 13.85; 0.52 3.35 6.00; 3.04 3.35 6.00; 2.20 2.15 7.92; 1.36 4.56 7.92; 0.50 3.33 9.88; 3.02 3.34 9.88; 2.17 2.13 11.91; 1.33 4.51 11.78; 0.51 3.44 14.01; 3.05 3.41 13.67"}, "run_times": ["structure search with the learned potential PET-MAD and D3 (102 atoms): 242 s on 16 vCPUs (Intel Xeon).", "r²SCAN+rVV10 relaxation of the stack in our DFT code (102 atoms): 974 s on 32 vCPUs (AMD EPYC).", "r²SCAN+rVV10 gating of the stack with frozen ions in our DFT code (102 atoms): 1,020 s on 32 vCPUs (AMD EPYC).", "r²SCAN+rVV10 gating of the stack with relaxed ions in our DFT code (102 atoms): 4,168 s on 60 vCPUs (Intel Xeon).", "r²SCAN+rVV10 dielectric response of the bulk crystal in our DFT code (12 atoms): 57 s on 16 vCPUs (AMD EPYC)."]}